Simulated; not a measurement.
{"material": "amorphous SiO₂/largely crystalline HfO₂ with an oxide layer of 75% Ta and 25% In", "family": "dipole layers between amorphous silica and largely crystalline hafnia", "design": {"dopant": "In", "codopant": "Ta", "share": 75}, "added_cations_1e14_per_cm2": {"In": 1.81, "Ta": 5.44}, "method": "Learned potentials made this structure. NEP89 quenched the two films, and PET-MAD relaxed them, and then, with every mass set to 25 u, melted the middle of the stack at 5000 K, held it at 3200 K for 4.5 ps, cooled it to 1400 K in 9 ps and then to 100 K, and relaxed it. r²SCAN at 500 eV (PAW, Γ point, dipole correction) then relaxed it for up to 12 steps, towards 0.12 eV/Å. Atoms tagged 0 stayed where the potentials put them, and those tagged 2 moved as one body. The undoped stacks' and crystalline oxides' values were calculated beforehand in the DFT code, with the same PAW files. A threshold shift is the vacuum step of a blank, which is the same stack with a layer of HfO₂, less this stack's.", "check_against_measurements": "This method missed its check: for six elements, differences between mean shifts were 0.32 V off, where 0.25 was allowed and predicting no change gives 0.44. That supports a large change's direction, and not its size. The other quantities are unchecked. No measured shift was compared for In.", "limits": "There is no silicon channel, gate metal or fixed charge, and the layer was put at the interface by hand. The potentials have no explicit long-range electrostatics. PET-MAD's energies favour large dipoles more than r²SCAN's do, so it probably exaggerates differences between layers. The slab's free faces can set its gap. The melt's height is fixed by an assumed volume for each oxide, which the added thickness mostly repeats.", "note": "This is one small glass. Its step scatters from glass to glass by 0.6 to 1.2 V, depending on the layer, so only the mean of many is a prediction. A state's shares are as the DFT code divides it among the atoms, and another division would give other shares.", "zero_of_the_shifts": "The blank only adds HfO₂ to HfO₂, which should shift nothing, yet its vacuum step lies 0.26 ± 0.05 V from that of the stack with no layer, for an unknown cause. So the zero of these shifts is unsure by about that much, and those from the blank were mostly more negative than the measured ones. This layer's mean shift is negative from the blank and positive from the stack with no layer, so the calculation doesn't show which way it moves a threshold.", "threshold_shift_of_all_cells_V": {"mean": -0.148, "standard_error": 0.063, "cells": 125, "mean_from_the_stack_with_no_layer": 0.108}, "r2SCAN": {"vacuum_step_hafnia_less_silica_eV": -1.617, "slab_gap_eV": 3.506, "highest_filled_state_shares": {"O": 0.95, "Si": 0.0, "Hf": 0.03, "Ta": 0.02, "In": 0.01}, "lowest_empty_state_shares": {"O": 0.47, "Si": 0.02, "Hf": 0.02, "Ta": 0.23, "In": 0.27}, "threshold_shift_V": 0.117, "largest_force_left_eV_per_angstrom": 0.088, "dopants": {"In": {"effective_coordination_number": 4.77, "oxygen_bond_angstrom": 2.14, "share_of_its_oxygens_on_Si": 0.56, "share_of_its_oxygens_on_Hf": 0.11}, "Ta": {"effective_coordination_number": 4.75, "oxygen_bond_angstrom": 1.919, "share_of_its_oxygens_on_Si": 0.19, "share_of_its_oxygens_on_Hf": 0.67}}, "Si_O_Si_bridges": 43, "oxygens_on_one_Si": 10, "O_O_bonds": 0}, "structure_from_the_learned_potentials": {"cell_angstrom": [10.5, 10.5, 30.0], "elements": "O Si O O O O Si O O O Si O O O Si O O Si O Si O Si O O O Si O Si Si O Si Si O O O O Si O O O O O Si O O O O O Si Si Si Si O O O O O O O O Si O O Si Si Si O O Si O Si O O Hf O Hf Hf Hf Hf O Hf O Hf Hf O O Hf O Hf O Hf O Hf O O Hf O O O Hf O Hf O O O O O O O O O O Hf O O O O O O O O O O O Hf Hf Hf O Hf O O Hf O O O O Hf O Hf O Hf O O O O O O Ta O Ta O O O O Ta O Ta Ta O O O O O O In Ta O O O In", "tags": "01010000100110100100010101110100001000111101111011010101101111101001001111221122122112121211222211111221222112212122211112221221111212111222212111111111111111111111111111", "positions_angstrom": [[2.121, 7.28, 5.407], [5.868, 9.167, 9.979], [10.264, 1.556, 8.142], [3.46, 10.433, 12.594], [2.691, 8.242, 7.896], [8.355, 8.876, 6.962], [4.831, 10.38, 6.291], [0.05, 10.174, 6.181], [6.334, 1.18, 12.668], [6.27, 8.581, 8.529], [0.687, 0.964, 6.918], [1.645, 9.582, 10.884], [1.431, 2.582, 10.131], [10.127, 7.461, 5.778], [1.174, 8.082, 11.351], [0.096, 8.623, 8.194], [5.405, 4.219, 6.557], [4.767, 5.099, 10.244], [1.073, 3.748, 7.747], [0.381, 2.865, 8.901], [3.674, 9.359, 5.712], [9.02, 3.366, 11.084], [3.021, 3.514, 5.884], [6.487, 8.242, 11.17], [0.8, 4.905, 5.423], [3.283, 1.271, 13.526], [6.854, 3.749, 13.431], [3.188, 10.088, 11.029], [0.868, 6.426, 5.991], [3.447, 4.184, 10.267], [1.425, 3.586, 6.171], [3.498, 0.993, 8.513], [4.831, 1.484, 5.816], [4.603, 10.494, 7.883], [6.415, 0.182, 10.167], [6.742, 6.724, 6.8], [9.913, 8.779, 6.732], [4.023, 2.496, 8.115], [3.37, 0.905, 10.099], [2.99, 2.45, 12.411], [7.555, 8.814, 17.444], [8.344, 4.767, 11.48], [6.857, 8.356, 7.043], [4.558, 6.437, 11.118], [2.316, 7.566, 12.323], [9.72, 3.662, 9.674], [5.871, 4.23, 11.05], [1.055, 6.288, 7.609], [0.442, 4.312, 13.11], [6.898, 4.758, 12.172], [1.317, 7.613, 8.499], [10.134, 7.263, 13.598], [0.813, 2.128, 5.768], [10.233, 7.946, 12.113], [2.126, 0.716, 7.661], [2.054, 1.071, 14.596], [6.79, 9.007, 15.007], [6.137, 9.443, 6.047], [7.988, 2.175, 10.874], [1.248, 7.168, 10.026], [5.564, 7.274, 12.093], [8.415, 10.304, 11.892], [1.557, 4.521, 11.981], [5.452, 5.758, 7.17], [7.278, 0.811, 11.397], [3.242, 7.932, 6.379], [4.287, 6.706, 6.563], [4.271, 9.087, 10.367], [4.372, 2.923, 6.572], [5.309, 5.519, 8.777], [2.404, 3.37, 11.183], [0.243, 0.835, 16.412], [4.179, 1.859, 20.773], [8.398, 4.824, 18.787], [2.604, 3.446, 22.572], [4.355, 4.86, 23.058], [2.285, 8.1, 20.588], [9.09, 1.731, 20.709], [4.354, 10.107, 23.071], [6.109, 5.972, 22.778], [5.783, 6.627, 20.226], [9.603, 3.442, 22.576], [0.854, 4.858, 23.058], [2.357, 1.098, 20.442], [10.053, 5.841, 19.355], [2.604, 0.72, 22.775], [5.285, 4.659, 16.907], [4.353, 8.733, 24.543], [3.036, 7.656, 14.107], [7.85, 3.485, 24.53], [8.096, 9.572, 19.205], [7.449, 7.906, 20.317], [9.605, 2.191, 24.16], [2.604, 8.694, 22.588], [4.351, 3.488, 24.529], [0.855, 10.106, 23.071], [4.58, 1.528, 14.517], [7.972, 5.464, 20.846], [9.29, 0.782, 18.926], [0.296, 1.989, 18.068], [0.825, 3.648, 14.54], [7.856, 4.858, 23.061], [0.854, 6.292, 24.589], [2.723, 9.122, 15.485], [4.355, 1.049, 24.588], [6.102, 3.448, 22.574], [6.102, 8.695, 22.588], [4.092, 7.329, 20.862], [8.64, 6.387, 17.298], [0.855, 1.048, 24.59], [0.857, 3.486, 24.529], [5.255, 7.817, 18.576], [2.605, 7.439, 24.167], [0.836, 6.969, 21.28], [7.86, 6.292, 24.592], [9.604, 0.715, 22.78], [6.106, 0.72, 22.778], [0.562, 2.198, 20.224], [1.713, 3.14, 17.042], [3.485, 5.56, 17.323], [1.172, 10.018, 20.989], [9.606, 5.97, 22.773], [9.603, 8.691, 22.586], [4.354, 6.293, 24.587], [5.516, 3.135, 20.156], [7.853, 10.105, 23.073], [6.105, 2.196, 24.158], [4.337, 0.103, 17.08], [3.503, 1.949, 16.922], [7.617, 2.92, 20.072], [9.768, 8.388, 19.343], [2.605, 2.196, 24.157], [8.084, 0.045, 21.042], [2.603, 5.972, 22.773], [0.861, 7.901, 14.452], [6.127, 6.308, 16.036], [9.356, 7.081, 20.883], [7.855, 1.047, 24.593], [9.606, 7.438, 24.167], [0.855, 8.733, 24.543], [6.106, 7.441, 24.169], [2.25, 1.192, 18.454], [7.85, 8.732, 24.545], [4.684, 2.944, 18.225], [8.803, 7.632, 14.44], [1.79, 7.631, 18.661], [4.811, 7.939, 13.323], [6.466, 2.207, 14.38], [6.25, 0.053, 19.175], [0.94, 9.685, 15.483], [9.97, 3.093, 12.452], [3.835, 3.616, 15.777], [6.321, 5.074, 18.681], [6.604, 6.212, 12.751], [7.484, 7.585, 16.039], [0.76, 5.875, 16.709], [2.257, 4.824, 16.149], [0.141, 7.174, 17.94], [4.8, 4.817, 20.842], [10.472, 8.701, 16.762], [10.278, 10.242, 14.052], [9.443, 3.417, 17.951], [6.387, 3.167, 16.011], [10.179, 5.672, 13.434], [10.323, 1.82, 14.517], [4.814, 9.622, 18.585], [2.755, 5.79, 14.6], [8.174, 1.41, 14.654], [3.528, 9.841, 19.966], [8.185, 9.792, 13.795]]}, "structure_after_r2SCAN": {"cell_angstrom": [10.5, 10.5, 30.0], "elements": "O Si O O O O Si O O O Si O O O Si O O Si O Si O Si O O O Si O Si Si O Si Si O O O O Si O O O O O Si O O O O O Si Si Si Si O O O O O O O O Si O O Si Si Si O O Si O Si O O Hf O Hf Hf Hf Hf O Hf O Hf Hf O O Hf O Hf O Hf O Hf O O Hf O O O Hf O Hf O O O O O O O O O O Hf O O O O O O O O O O O Hf Hf Hf O Hf O O Hf O O O O Hf O Hf O Hf O O O O O O Ta O Ta O O O O Ta O Ta Ta O O O O O O In Ta O O O In", "tags": "01010000100110100100010101110100001000111101111011010101101111101001001111221122122112121211222211111221222112212122211112221221111212111222212111111111111111111111111111", "positions_angstrom": [[2.121, 7.28, 5.407], [5.89, 9.172, 9.982], [10.264, 1.556, 8.142], [3.477, 10.445, 12.589], [2.691, 8.242, 7.896], [8.355, 8.876, 6.962], [4.831, 10.38, 6.291], [0.05, 10.174, 6.181], [6.444, 1.12, 12.67], [6.27, 8.581, 8.529], [0.687, 0.964, 6.918], [1.662, 9.603, 10.864], [1.436, 2.581, 10.125], [10.127, 7.461, 5.778], [1.203, 8.105, 11.343], [0.096, 8.623, 8.194], [5.405, 4.219, 6.557], [4.78, 5.103, 10.245], [1.073, 3.748, 7.747], [0.381, 2.865, 8.901], [3.674, 9.359, 5.712], [9.031, 3.39, 11.054], [3.021, 3.514, 5.884], [6.514, 8.246, 11.174], [0.8, 4.905, 5.423], [3.334, 1.296, 13.506], [6.945, 3.72, 13.395], [3.206, 10.098, 11.024], [0.868, 6.426, 5.991], [3.46, 4.189, 10.25], [1.425, 3.586, 6.171], [3.498, 0.993, 8.513], [4.831, 1.484, 5.816], [4.603, 10.494, 7.883], [6.454, 0.18, 10.153], [6.742, 6.724, 6.8], [9.913, 8.779, 6.732], [4.023, 2.496, 8.115], [3.392, 0.916, 10.1], [3.022, 2.469, 12.391], [7.502, 8.822, 17.425], [8.354, 4.794, 11.44], [6.857, 8.356, 7.043], [4.582, 6.444, 11.117], [2.36, 7.624, 12.314], [9.732, 3.697, 9.647], [5.879, 4.231, 11.053], [1.055, 6.288, 7.609], [0.459, 4.318, 13.074], [6.922, 4.756, 12.16], [1.317, 7.613, 8.499], [10.169, 7.263, 13.584], [0.813, 2.128, 5.768], [10.265, 7.955, 12.106], [2.126, 0.716, 7.661], [2.134, 1.114, 14.609], [6.867, 9.02, 14.945], [6.137, 9.443, 6.047], [8.003, 2.199, 10.833], [1.266, 7.177, 10.028], [5.591, 7.273, 12.094], [8.526, 10.316, 11.807], [1.578, 4.535, 11.952], [5.452, 5.758, 7.17], [7.352, 0.808, 11.357], [3.242, 7.932, 6.379], [4.287, 6.706, 6.563], [4.296, 9.097, 10.371], [4.372, 2.923, 6.572], [5.309, 5.519, 8.777], [2.418, 3.377, 11.163], [0.283, 0.818, 16.404], [4.209, 1.884, 20.719], [8.405, 4.818, 18.762], [2.614, 3.464, 22.521], [4.364, 4.878, 23.007], [2.297, 8.109, 20.539], [9.119, 1.746, 20.658], [4.364, 10.126, 23.021], [6.118, 5.99, 22.727], [5.792, 6.642, 20.199], [9.613, 3.46, 22.525], [0.864, 4.876, 23.007], [2.397, 1.101, 20.391], [10.055, 5.849, 19.33], [2.614, 0.738, 22.725], [5.306, 4.666, 16.866], [4.363, 8.752, 24.492], [3.069, 7.675, 14.105], [7.86, 3.503, 24.48], [8.116, 9.597, 19.162], [7.466, 7.933, 20.285], [9.615, 2.21, 24.109], [2.613, 8.712, 22.537], [4.36, 3.506, 24.478], [0.865, 10.124, 23.021], [4.652, 1.551, 14.461], [7.965, 5.482, 20.816], [9.313, 0.797, 18.88], [0.34, 2.003, 18.044], [0.86, 3.66, 14.499], [7.866, 4.876, 23.011], [0.864, 6.31, 24.538], [2.736, 9.112, 15.523], [4.365, 1.067, 24.538], [6.111, 3.466, 22.523], [6.112, 8.714, 22.538], [4.106, 7.345, 20.846], [8.654, 6.395, 17.264], [0.865, 1.066, 24.539], [0.867, 3.505, 24.478], [5.257, 7.8, 18.546], [2.614, 7.457, 24.116], [0.848, 6.99, 21.24], [7.87, 6.31, 24.541], [9.614, 0.733, 22.73], [6.116, 0.738, 22.727], [0.601, 2.194, 20.186], [1.741, 3.151, 16.989], [3.511, 5.574, 17.268], [1.189, 10.026, 20.938], [9.615, 5.988, 22.723], [9.612, 8.71, 22.536], [4.364, 6.311, 24.536], [5.538, 3.16, 20.086], [7.863, 10.124, 23.023], [6.114, 2.214, 24.108], [4.397, 0.133, 17.037], [3.527, 1.948, 16.848], [7.647, 2.941, 20.023], [9.774, 8.401, 19.3], [2.615, 2.215, 24.107], [8.104, 0.074, 20.993], [2.613, 5.99, 22.722], [0.902, 7.885, 14.441], [6.139, 6.33, 15.996], [9.359, 7.102, 20.841], [7.864, 1.065, 24.542], [9.616, 7.456, 24.116], [0.864, 8.752, 24.492], [6.116, 7.459, 24.118], [2.295, 1.216, 18.405], [7.86, 8.75, 24.494], [4.708, 2.96, 18.161], [8.845, 7.63, 14.428], [1.8, 7.617, 18.621], [4.844, 7.944, 13.324], [6.554, 2.194, 14.367], [6.25, 0.051, 19.172], [0.956, 9.659, 15.49], [9.982, 3.116, 12.414], [3.868, 3.629, 15.72], [6.333, 5.064, 18.646], [6.622, 6.203, 12.754], [7.505, 7.595, 16.013], [0.793, 5.877, 16.665], [2.289, 4.827, 16.089], [0.151, 7.151, 17.913], [4.811, 4.826, 20.796], [10.444, 8.678, 16.729], [10.357, 10.24, 14.018], [9.494, 3.437, 17.944], [6.437, 3.184, 15.97], [10.2, 5.675, 13.407], [10.412, 1.806, 14.508], [4.844, 9.615, 18.53], [2.784, 5.797, 14.538], [8.265, 1.4, 14.65], [3.548, 9.85, 19.902], [8.256, 9.803, 13.713]]}, "run_times": ["melt and quench of 2 cells with the learned potential PET-MAD, 64 runs (170 atoms): 2,376 to 5,275 s each on 4 vCPUs (AMD EPYC, Intel Xeon).", "r²SCAN relaxation, 128 runs (170 atoms): 103 to 959 s each on 16 vCPUs (AMD EPYC, Intel Xeon).", "HSE06 single point, 4 runs (170 atoms): 453 to 756 s each on 16 vCPUs (AMD EPYC, Intel Xeon)."]}